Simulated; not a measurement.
{"formula": "PmBiPa2O8", "space_group": "Pmmm", "property": "effective masses", "method": {"name": "r²SCAN without spin–orbit coupling or phonons, as the bare bands' conductivity masses, averaged over each edge's carriers at 300 K", "program": "Our DFT code and BoltzTraP2 26.3.1", "known_error": "We have no test on f bands, whose masses depend strongly on the functional."}, "notes": ["A carrier's mass is the harmonic mean over directions.", "The distance to the next band is the least at one k-point, among the states within 0.1 eV of the edge.", "Real 4f levels, which are left out, can lie within the gap, and then take the place of a band edge.", "In reality an actinide's 5f bands are much changed by spin–orbit coupling and by correlation, which are left out, so the figures for any edge that is made of them are only a rough guide.", "Coordinates of k are in the reciprocal axes of the conventional cell.", "The remaining notes are on the crystal's structure and ground state.", "Few compounds of Pa have been made, so a missing competing phase is likelier than usual.", "Pm is calculated as trivalent, with its 4f electrons held in the core, so their moment and levels are left out. Its PAW file is pslibrary's, regenerated with an added f projector that was set by agreement with VASP.", "Where empty 5f levels set the gap, that in r²SCAN can be far narrower than a hybrid functional's, and we haven't tested it against measurement.", "With spin–orbit coupling a gap in r²SCAN is usually too narrow, so it needn't be nearer the real one than the gap without.", "The ground state's values with spin–orbit coupling are our DFT code's without it, plus the changes that VASP finds in r²SCAN, since our DFT code can't add it with our PAW files that hold 4f electrons in the core."], "caution": "The crystal's structure or ground state is in some doubt; see the notes after the results.", "structure": {"cell": {"a": 3.838, "b": 5.522, "c": 7.678}, "sites": [["Pm", "1a", 0, 0, 0], ["Bi", "1c", 0, 0, 0.5], ["Pa", "2t", 0.5, 0.5, 0.249], ["O", "2o", 0.5, 0.2672, 0], ["O", "2p", 0.5, 0.2692, 0.5], ["O", "4u", 0, 0.2682, 0.2489]], "relaxed_in": "r²SCAN", "starting_structure": "a calculated one from the Alexandria database"}, "values": {"electron_mass_mₑ": 1.5, "electron_masses_by_direction_mₑ": {"along b": 1.3, "along a": 1.5, "along c": 1.6}, "electron_density_of_states_mass_mₑ": 1.5, "effective_density_of_conduction_states_at_300_K_per_cm3": 4.5e+19, "conduction_bottom_at": "zone-boundary point k = (0.5, 0.5, 0)", "distance_to_the_next_conduction_band_eV": 0.27, "hole_mass_mₑ": 0.93, "hole_masses_by_direction_mₑ": {"along b": 0.52, "along a": 1.2, "along c": 2.0}, "hole_density_of_states_mass_mₑ": 1.1, "effective_density_of_valence_states_at_300_K_per_cm3": 2.8e+19, "valence_top_at": "zone-boundary point k = (0, 0.5, 0.5)", "distance_to_the_next_valence_band_eV": 1.24}, "ground_state": {"method": "r²SCAN", "program": "our DFT code", "energy_above_hull_meV_per_atom": 20, "magnetic_order_without_4f_moments": "none"}, "notes_on_the_results": {"notes": ["The remaining notes are on the crystal's structure and ground state.", "The ground state's band edges weren't searched for again with spin–orbit coupling, so its gap with that may be too wide."]}, "run_times": {"this_property": ["Our DFT code, r²SCAN single point with band energies (12 atoms, 48 k-points, bands at 69 k-points): 38 s on 4 vCPUs (Intel Xeon).", "Our DFT code, r²SCAN single point with band energies, 4 runs (12 atoms, 48 k-points): from 8 s (bands at 252 k-points) to 35 s (bands at 320 k-points) on 16 vCPUs (Intel Xeon), summing to 77 s.", "BoltzTraP2, band interpolation and Boltzmann transport (12 atoms, 4 bands, 546 irreducible k-points): 8 s on 4 vCPUs (AMD EPYC).", "Together these used 24 vCPU-minutes."]}}